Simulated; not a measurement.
{"formula": "Rb2MgBr4", "space_group": "I4/mmm", "property": "electric field gradients and quadrupole couplings", "method": {"name": "r²SCAN+rVV10", "program": "dft", "known_error": "In our tests on 74 crystals, 83 quadrupole couplings of various elements lay typically 10% from the measured ones, and within 25% four times in five, though small ones can be far off."}, "notes": ["The gradients are for atoms at rest. Vzz is the tensor's principal value of largest size. A coupling is the size of eQVzz/h, for the isotope's tabulated quadrupole moment Q (Stone, IAEA, INDC(NDS)-0833, 2021). A site's number counts its element's sites in the structure's order.", "The remaining notes are on the crystal's structure and ground state.", "The gap of a halide in r²SCAN+rVV10 is typically 25 to 35% too narrow, by our tests."], "caution": "The crystal's structure or ground state is in some doubt; see the notes after the results.", "structure": {"cell": {"a": 5.262, "c": 16.884}, "sites": [["Rb", "4e", 0, 0, 0.3584], ["Mg", "2a", 0, 0, 0], ["Br", "4c", 0, 0.5, 0], ["Br", "4e", 0, 0, 0.1586]], "relaxed_in": "r²SCAN+rVV10", "starting_structure": "a calculated one, made by putting other elements into a structure from the Materials Project or the Crystallography Open Database and relaxing it with the learned potential PET-OMat"}, "values": {"sites": {"Rb": {"Vzz_1e21_V_per_m2": -0.94, "asymmetry": 0.0, "isotope": "87Rb", "quadrupole_coupling_size_MHz": 3.03, "highest_NQR_line_MHz": 1.52}, "Mg": {"Vzz_1e21_V_per_m2": -0.41, "asymmetry": 0.0, "isotope": "25Mg", "quadrupole_coupling_size_MHz": 1.95, "highest_NQR_line_MHz": 0.585}, "Br1": {"Vzz_1e21_V_per_m2": 16.9, "asymmetry": 0.15, "Vzz_axis": "at right angles to c (towards a neighbouring Mg)", "isotope": "79Br", "quadrupole_coupling_size_MHz": 126, "highest_NQR_line_MHz": 63.2}, "Br2": {"Vzz_1e21_V_per_m2": 9.8, "asymmetry": 0.0, "Vzz_axis": "along c (towards a neighbouring Mg)", "isotope": "79Br", "quadrupole_coupling_size_MHz": 73.1, "highest_NQR_line_MHz": 36.6}}}, "ground_state": {"method": "r²SCAN+rVV10", "program": "dft", "energy_above_hull_meV_per_atom": 8, "magnetic_order": "none"}, "notes_on_the_results": {"notes": ["By Löwdin's projections, Br1's p orbital along the axis of Vzz holds 1.86 electrons, and the two across it 1.95 each on average; Br2's p orbital along the axis of Vzz holds 1.88 electrons, and the two across it 1.95 each on average. These counts move charge from anions to cations, so they compare only between sites with like neighbours, and to about 0.03 electron. In our tests an imbalance of under 0.2 electron followed the gradient poorly.", "The remaining notes are on the crystal's structure and ground state.", "Learned potentials relaxed some other structures of this formula and put them higher, and DFT didn't calculate them, so one may still be lower."]}, "run_times": {"this_property": ["r²SCAN+rVV10 single point with electric field gradients (7 atoms, 147 k-points): 14 s on 4 vCPUs (Intel Xeon).", "r²SCAN+rVV10 single point (7 atoms, 147 k-points): 17 s on 4 vCPUs (Intel Xeon).", "Together these used 2.1 vCPU-minutes."]}}